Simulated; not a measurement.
{"series": "On β-Si₃N₄(0001) with 6.0 F and 6.0 NH per nm², AlL₃ hands one L to one Si atom, and leaves with one of the surface's halogen atoms", "what_changes": "the ligand L", "about": "These values are gathered from the members' own records, and the series may have further members that aren't given here. A pair of members is compared in the methods that have both. The methods disagree on it if two put it in opposite orders, each by more than any stated margin, and it's otherwise too close to tell if one is within that margin. Signs are counted likewise. A percentage is null where the mean size is within the margin. Agreement between methods doesn't show that they're right.", "quantities": [{"quantity": "the largest rise on the whole way from the reactants to the products, any desorption included, in eV", "methods_and_checks": ["A model of a step in thermal atomic layer etching. Materials and reagents are varied systematically, so this pair needn't be a known or workable etch. A star marks what is bound to the surface. Each gas is the one written molecule, though some would condense or form dimers, as those of Al and Ga do strongly. Plane-wave PAW DFT on slabs in the DFT code, with no zero-point terms. A learned potential proposed the structures, r²SCAN+rVV10 converged them, and any other method is a single point on those. This sort missed our check against the temperatures at which chlorosilanes begin to exchange Cl for F on fluoride powders, which tests only an order. Over 14 cases, the path's highest point over the free reagent in r²SCAN+rVV10 put 16 of 22 like pairs (73%) in the measured order, where the mark was 75% and chance gives 50%. No other reagent or sort of surface was tested. Si(CH₃)₄, which doesn't react, lay above SiCl₄ on 5 of the 5 fluorides that have both values, where the mark was 5 of 6. No single step's measured barrier was found. RPBE has no dispersion term, so can put a state that dispersion binds, as it does a large adsorbed molecule, far too high. The methods' agreement is therefore also counted without it. A value “on a cluster” is a hybrid's on the slab, corrected to the named method on a cluster that is cut from it, and so isn't independent of that hybrid's. A search with twice the effort and another seed led DFT to a highest saddle or a product over 0.1 eV lower in 8 of 28 repeated cases (by up to 1.19 eV), and to another sort of outcome in 3. On bare oxides alone, it found a lower one in 4 of 7. "], "members": [{"member": "CH₃", "note": "F* + Al(CH₃)₃ → CH₃* + AlF(CH₃)₂. Al goes to a terminal F of the same Si atom. The Al–F bond is already made at the path's start, and its forming may have a barrier. Its own record lists a doubt.", "r²SCAN+rVV10": 1.46, "CCSD(T) on a cluster": 1.53, "HSE06-D3(BJ)": 1.5, "rev-vdW-DF2": 1.42, "RPBE": 1.99, "ωB97M-V": 1.49}, {"member": "Cl", "note": "F* + AlCl₃ → Cl* + AlFCl₂. Al goes to a terminal F of the same Si atom. In r²SCAN+rVV10 this path's own products lie 0.5 eV above the saddle. No path was converged up to one of its minima, so a higher saddle may lie there. Only a part of the step has a saddle, so this path may rise further. Its own record lists a doubt.", "r²SCAN+rVV10": 1.47, "CCSD(T) on a cluster": 1.42, "HSE06-D3(BJ)": 1.46, "ωB97M-V": 1.44}]}, {"quantity": "the adsorption energy, in eV", "methods_and_checks": ["A model of a step in thermal atomic layer etching. Materials and reagents are varied systematically, so this pair needn't be a known or workable etch. A star marks what is bound to the surface. Each gas is the one written molecule, though some would condense or form dimers, as those of Al and Ga do strongly. Plane-wave PAW DFT on slabs in the DFT code, with no zero-point terms. A learned potential proposed the structures, r²SCAN+rVV10 converged them, and any other method is a single point on those. This sort missed our check against the temperatures at which chlorosilanes begin to exchange Cl for F on fluoride powders, which tests only an order. Over 14 cases, the path's highest point over the free reagent in r²SCAN+rVV10 put 16 of 22 like pairs (73%) in the measured order, where the mark was 75% and chance gives 50%. No other reagent or sort of surface was tested. Si(CH₃)₄, which doesn't react, lay above SiCl₄ on 5 of the 5 fluorides that have both values, where the mark was 5 of 6. No single step's measured barrier was found. RPBE has no dispersion term, so can put a state that dispersion binds, as it does a large adsorbed molecule, far too high. The methods' agreement is therefore also counted without it. A value “on a cluster” is a hybrid's on the slab, corrected to the named method on a cluster that is cut from it, and so isn't independent of that hybrid's. A search with twice the effort and another seed led DFT to a highest saddle or a product over 0.1 eV lower in 8 of 28 repeated cases (by up to 1.19 eV), and to another sort of outcome in 3. On bare oxides alone, it found a lower one in 4 of 7. "], "members": [{"member": "CH₃", "note": "F* + Al(CH₃)₃ → CH₃* + AlF(CH₃)₂. The gas is bound as an adduct, by its Al to the surface's F. Its own record lists a doubt.", "r²SCAN+rVV10": -0.73, "CCSD(T) on a cluster": -0.74, "HSE06-D3(BJ)": -0.76, "rev-vdW-DF2": -0.59, "RPBE": 0.17, "ωB97M-V": -0.74}, {"member": "Cl", "note": "F* + AlCl₃ → Cl* + AlFCl₂. The gas is bound as an adduct, by its Al to the surface's F. Its own record lists a doubt.", "r²SCAN+rVV10": -1.05, "CCSD(T) on a cluster": -1.04, "HSE06-D3(BJ)": -1.13, "rev-vdW-DF2": -0.86, "RPBE": -0.07, "ωB97M-V": -1.06}], "agreement": {"margin": 0.03, "all methods but CCSD(T) on a cluster and RPBE": {"on_each_member's_sign": {"agree": 2, "disagree": 0}, "on_each_pair's_order": {"agree": 1, "disagree": 0}}, "all methods": {"on_each_member's_sign": {"agree": 1, "disagree": 1}, "on_each_pair's_order": {"agree": 1, "disagree": 0}}, "HSE06-D3(BJ) against r²SCAN+rVV10": {"on_each_member's_sign": {"agree": 2, "disagree": 0}, "on_each_pair's_order": {"agree": 1, "disagree": 0}, "mean_difference": -0.055, "mean_absolute_difference_as_percent_of_the_mean_size": 6.2, "mean_absolute_difference_in_changes_between_members_as_percent_of_their_mean_size": 15.6}, "rev-vdW-DF2 against r²SCAN+rVV10": {"on_each_member's_sign": {"agree": 2, "disagree": 0}, "on_each_pair's_order": {"agree": 1, "disagree": 0}, "mean_difference": 0.165, "mean_absolute_difference_as_percent_of_the_mean_size": 18.5, "mean_absolute_difference_in_changes_between_members_as_percent_of_their_mean_size": 15.6}, "ωB97M-V against r²SCAN+rVV10": {"on_each_member's_sign": {"agree": 2, "disagree": 0}, "on_each_pair's_order": {"agree": 1, "disagree": 0}, "mean_difference": -0.01, "mean_absolute_difference_as_percent_of_the_mean_size": 1.1, "mean_absolute_difference_in_changes_between_members_as_percent_of_their_mean_size": 0.0}, "CCSD(T) on a cluster against r²SCAN+rVV10": {"on_each_member's_sign": {"agree": 2, "disagree": 0}, "on_each_pair's_order": {"agree": 1, "disagree": 0}, "mean_difference": 0.0, "mean_absolute_difference_as_percent_of_the_mean_size": 1.1, "mean_absolute_difference_in_changes_between_members_as_percent_of_their_mean_size": 6.3}, "RPBE against r²SCAN+rVV10": {"on_each_member's_sign": {"agree": 1, "disagree": 1}, "on_each_pair's_order": {"agree": 1, "disagree": 0}, "mean_difference": 0.94, "mean_absolute_difference_as_percent_of_the_mean_size": 105.6, "mean_absolute_difference_in_changes_between_members_as_percent_of_their_mean_size": 25.0}}}, {"quantity": "the reaction energy, in eV", "methods_and_checks": ["A model of a step in thermal atomic layer etching. Materials and reagents are varied systematically, so this pair needn't be a known or workable etch. A star marks what is bound to the surface. Each gas is the one written molecule, though some would condense or form dimers, as those of Al and Ga do strongly. Plane-wave PAW DFT on slabs in the DFT code, with no zero-point terms. A learned potential proposed the structures, r²SCAN+rVV10 converged them, and any other method is a single point on those. This sort missed our check against the temperatures at which chlorosilanes begin to exchange Cl for F on fluoride powders, which tests only an order. Over 14 cases, the path's highest point over the free reagent in r²SCAN+rVV10 put 16 of 22 like pairs (73%) in the measured order, where the mark was 75% and chance gives 50%. No other reagent or sort of surface was tested. Si(CH₃)₄, which doesn't react, lay above SiCl₄ on 5 of the 5 fluorides that have both values, where the mark was 5 of 6. No single step's measured barrier was found. RPBE has no dispersion term, so can put a state that dispersion binds, as it does a large adsorbed molecule, far too high. The methods' agreement is therefore also counted without it. A value “on a cluster” is a hybrid's on the slab, corrected to the named method on a cluster that is cut from it, and so isn't independent of that hybrid's. A search with twice the effort and another seed led DFT to a highest saddle or a product over 0.1 eV lower in 8 of 28 repeated cases (by up to 1.19 eV), and to another sort of outcome in 3. On bare oxides alone, it found a lower one in 4 of 7. "], "members": [{"member": "CH₃", "note": "F* + Al(CH₃)₃ → CH₃* + AlF(CH₃)₂. Its own record lists a doubt.", "r²SCAN+rVV10": -0.38, "CCSD(T) on a cluster": -0.44, "HSE06-D3(BJ)": -0.46, "rev-vdW-DF2": -0.46, "RPBE": -0.29, "ωB97M-V": -0.43}, {"member": "Cl", "note": "F* + AlCl₃ → Cl* + AlFCl₂. Its own record lists a doubt.", "r²SCAN+rVV10": 0.42, "CCSD(T) on a cluster": 0.38, "HSE06-D3(BJ)": 0.32, "rev-vdW-DF2": 0.34, "RPBE": 0.48, "ωB97M-V": 0.38}], "agreement": {"margin": 0.03, "all methods but CCSD(T) on a cluster and RPBE": {"on_each_member's_sign": {"agree": 2, "disagree": 0}, "on_each_pair's_order": {"agree": 1, "disagree": 0}}, "all methods": {"on_each_member's_sign": {"agree": 2, "disagree": 0}, "on_each_pair's_order": {"agree": 1, "disagree": 0}}, "HSE06-D3(BJ) against r²SCAN+rVV10": {"on_each_member's_sign": {"agree": 2, "disagree": 0}, "on_each_pair's_order": {"agree": 1, "disagree": 0}, "mean_difference": -0.09, "mean_absolute_difference_as_percent_of_the_mean_size": 22.5, "mean_absolute_difference_in_changes_between_members_as_percent_of_their_mean_size": 2.5}, "rev-vdW-DF2 against r²SCAN+rVV10": {"on_each_member's_sign": {"agree": 2, "disagree": 0}, "on_each_pair's_order": {"agree": 1, "disagree": 0}, "mean_difference": -0.08, "mean_absolute_difference_as_percent_of_the_mean_size": 20.0, "mean_absolute_difference_in_changes_between_members_as_percent_of_their_mean_size": 0.0}, "ωB97M-V against r²SCAN+rVV10": {"on_each_member's_sign": {"agree": 2, "disagree": 0}, "on_each_pair's_order": {"agree": 1, "disagree": 0}, "mean_difference": -0.045, "mean_absolute_difference_as_percent_of_the_mean_size": 11.2, "mean_absolute_difference_in_changes_between_members_as_percent_of_their_mean_size": 1.3}, "CCSD(T) on a cluster against r²SCAN+rVV10": {"on_each_member's_sign": {"agree": 2, "disagree": 0}, "on_each_pair's_order": {"agree": 1, "disagree": 0}, "mean_difference": -0.05, "mean_absolute_difference_as_percent_of_the_mean_size": 12.5, "mean_absolute_difference_in_changes_between_members_as_percent_of_their_mean_size": 2.5}, "RPBE against r²SCAN+rVV10": {"on_each_member's_sign": {"agree": 2, "disagree": 0}, "on_each_pair's_order": {"agree": 1, "disagree": 0}, "mean_difference": 0.075, "mean_absolute_difference_as_percent_of_the_mean_size": 18.8, "mean_absolute_difference_in_changes_between_members_as_percent_of_their_mean_size": 3.8}}}]}